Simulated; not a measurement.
{"series": "Ru(dmbd)(CO)* (dmbd is 2,3-dimethylbutadiene, C6H10), on the clean faces of conductors", "what_changes": "the face", "about": "These values are gathered from the members' own records, and the series may have further members that aren't given here. A pair of members is compared in the methods that have both. The methods disagree on it if two put it in opposite orders, each by more than any stated margin, and it's otherwise too close to tell if one is within that margin. Signs are counted likewise. A percentage is null where the mean size is within the margin. Agreement between methods doesn't show that they're right.", "quantities": [{"quantity": "the energy of Ru(solid) + 7 CH4(g) + H2O(g) → Ru(dmbd)(CO)* + 10 H2(g), in eV", "methods_and_checks": ["Plane-wave PAW DFT. rev-vdW-DF2 made the structures and vibrations, from starts that learned potentials proposed, and r²SCAN+rVV10, optB88-vdW and RPBE are single points on those structures. optB88-vdW is close kin to rev-vdW-DF2, so their agreement shows little, and RPBE has no dispersion, so it binds large fragments too weakly. A star marks what is adsorbed. Each fragment is alone in its cell on a clean face, where a film that grows is crowded and rough. Energies are electronic, with no zero-point energy unless they say so. Against 9 binding energies of H, O and small molecules on Ru, Rh and Ir, derived from measurements, the mean absolute error was 0.33 eV (29% of the mean size) in rev-vdW-DF2, 0.49 (43%) in r²SCAN+rVV10, 0.33 (29%) in optB88-vdW and 0.29 (25%) in RPBE. In rev-vdW-DF2, all of them were too strong. RPBE's error is mostly that of NH₃ and two alkanes, which it binds too weakly or not at all. In rev-vdW-DF2, 7 differences between them of over 0.2 eV (0.61 on average) were 25% off, and 100% had the right sign. So rev-vdW-DF2 missed our pass mark (0.2 eV and 25%, with differences under 50% off and 85% right in sign). Trends between faces are barely tested. No measured case had a halogen, a precursor or a large ligand, or was on Mo or a compound. In all 26 whole reactions that were checked against tabulated enthalpies (of metal halides, carbonyls and RuO₄), all four methods put the way from the gaseous precursor to the film too far uphill, by a mean 1.6 to 1.9 eV a molecule (47% to 57% of the mean size). Their spread doesn't show this error, and how it's shared among the steps is unknown."], "members": [{"member": "CsCl-type RuSi(110)", "rev-vdW-DF2": 5.86, "r²SCAN+rVV10": 6.55, "optB88-vdW": 5.73, "RPBE": 7.92}, {"member": "Ru(0001)", "rev-vdW-DF2": 5.51, "r²SCAN+rVV10": 5.99, "optB88-vdW": 5.42, "RPBE": 8.22}, {"member": "Ru(10-11)", "rev-vdW-DF2": 4.59, "r²SCAN+rVV10": 4.98, "optB88-vdW": 4.63, "RPBE": 7.43}, {"member": "Ru(10-15)", "rev-vdW-DF2": 3.97, "r²SCAN+rVV10": 4.34, "optB88-vdW": 3.94, "RPBE": 6.74}, {"member": "RuAl(100)", "rev-vdW-DF2": 4.93, "r²SCAN+rVV10": 5.78, "optB88-vdW": 4.77, "RPBE": 6.73}, {"member": "RuAl(110)", "rev-vdW-DF2": 5.52, "r²SCAN+rVV10": 6.06, "optB88-vdW": 5.47, "RPBE": 7.82}], "agreement": {"margin": 0.05, "all methods but RPBE": {"on_each_member's_sign": {"agree": 6, "disagree": 0}, "on_each_pair's_order": {"agree": 14, "disagree": 0, "too_close_to_tell": 1}}, "all methods": {"on_each_member's_sign": {"agree": 6, "disagree": 0}, "on_each_pair's_order": {"agree": 11, "disagree": 3, "too_close_to_tell": 1}}, "r²SCAN+rVV10 against rev-vdW-DF2": {"on_each_member's_sign": {"agree": 6, "disagree": 0}, "on_each_pair's_order": {"agree": 14, "disagree": 0, "too_close_to_tell": 1}, "mean_difference": 0.553, "mean_absolute_difference_as_percent_of_the_mean_size": 10.9, "mean_absolute_difference_in_changes_between_members_as_percent_of_their_mean_size": 26.2}, "optB88-vdW against rev-vdW-DF2": {"on_each_member's_sign": {"agree": 6, "disagree": 0}, "on_each_pair's_order": {"agree": 14, "disagree": 0, "too_close_to_tell": 1}, "mean_difference": -0.07, "mean_absolute_difference_as_percent_of_the_mean_size": 1.6, "mean_absolute_difference_in_changes_between_members_as_percent_of_their_mean_size": 10.5}, "RPBE against rev-vdW-DF2": {"on_each_member's_sign": {"agree": 6, "disagree": 0}, "on_each_pair's_order": {"agree": 11, "disagree": 2, "too_close_to_tell": 2}, "mean_difference": 2.41, "mean_absolute_difference_as_percent_of_the_mean_size": 47.7, "mean_absolute_difference_in_changes_between_members_as_percent_of_their_mean_size": 60.4}}}]}